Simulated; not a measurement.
{"formula": "V13Fe2", "space_group": "P-1", "property": "magnetic moments under pressure", "method": {"name": "r²SCAN, from cells of slightly less and more volume with the shape and atoms relaxed, at 0 K", "program": "dft", "known_error": "In our tests of r²SCAN on three strongly magnetic metals, the net moment's fall with pressure was within 12% of the measured one in two of them, but three times too small in YFe₂, and in 29 crystals whose d ln m/d ln V was 1 or more, another meta-GGA found no magnetic order in half, and typically differed by a factor of two in the rest."}, "notes": ["The remaining notes are on the crystal's structure and ground state.", "r²SCAN puts the magnetic metals Cr, Fe and Co too low in energy beside many of their compounds, so one that has been made can seem unstable, most of all where that element is among its competing phases.", "r²SCAN can give a metal moments that are too large, or that the real one lacks, and can choose the wrong order."], "structure": {"cell": {"a": 4.903, "b": 6.585, "c": 6.607, "alpha": 66.2, "beta": 82.08, "gamma": 81.65}, "sites": [["V", "1a", 0, 0, 0], ["V", "2i", 0.0666, 0.7313, 0.3999], ["V", "2i", 0.1955, 0.2054, 0.1972], ["V", "2i", 0.2688, 0.9358, 0.5994], ["V", "2i", 0.3268, 0.6652, -0.0005], ["V", "2i", 0.4102, 0.4028, 0.3932], ["V", "2i", 0.4642, 0.1364, 0.8002], ["Fe", "2i", 0.1337, 0.4671, 0.7988]], "relaxed_in": "r²SCAN", "starting_structure": "a calculated one from the Alexandria database"}, "values": {"log_moment_slope_with_log_volume": 10.9, "hydrostatic_bulk_modulus_GPa": 160}, "ground_state": {"method": "r²SCAN", "program": "dft", "energy_above_hull_meV_per_atom": 6, "magnetic_order": "ferrimagnetic"}, "notes_on_the_results": {"notes": ["With 2% less and more volume (steps of 0.02 in ln V), and the shape and atoms relaxed, in the same magnetic order, the pressure changes by +3.33 and −3.05 GPa, which is a bulk modulus of 160 GPa. Each 1% of volume changes a by 0.30%, b by 0.36% and c by 0.36%, and the angles too.", "The integral of the spin density's size, which is 0.57 μB per atom, changes by −22.70% when squeezed and by +20.77% when stretched, so d ln m/d ln V is 10.87. The net moment changes by −0.452 and +0.330 μB per formula unit."]}, "run_times": {"this_property": ["r²SCAN relaxation in a fixed cell, 13 runs (15 atoms, 480 k-points, spin-polarised): from 97 s (2 steps) to 5.3 min (4 steps) on 16 vCPUs, summing to 45 min."]}}